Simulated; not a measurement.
{"formula": "SrLa2Co", "space_group": "P-3m1", "property": "magnetic ground state among collinear orders", "method": {"name": "r²SCAN", "program": "dft", "known_error": "On metals of V to Ni other than oxides and halides in our tests, it told rightly whether a magnet has a net moment or is an antiferromagnet in 82 of 96, made strong magnets' net moments 14% too large on average, and gave moments to 13 of 22 that have no magnetic order. Its competing phases and elements may have used any of our builds. Put on one zero, their energies agreed within 0.13 meV per atom in nine of ten, but about one magnetic run in fifty ended in another state."}, "notes": ["The moments are spins alone, and a site's is that within a sphere whose radius is about 0.4 of its atom's shortest bond.", "The polarisation is averaged over about 0.1 eV.", "r²SCAN puts the magnetic metals Cr, Fe and Co too low in energy beside many of their compounds, so one that has been made can seem unstable, most of all where that element is among its competing phases."], "caution": "Some of these results are doubtful; see the notes after them.", "values": {"magnetic_order": "ferromagnetic", "kind_of_order_is_decided_in_this_method": false, "net_moment_μB_per_formula_unit": 0.41, "magnetisation_T": 0.032, "site_moments_μB": {"Sr": 0.06, "Co": 0.07}, "spin_polarisation_at_fermi_level_percent": 26, "list_of_orders": [{"order": "parallel spins", "energy_meV_per_magnetic_atom": 0}, {"order": "no moments", "energy_meV_per_magnetic_atom": 18.5}]}, "structure": {"cell": {"a": 4.128, "c": 9.919}, "sites": [["Sr", "1a", 0, 0, 0], ["La", "2d", "1/3", "2/3", 0.3559], ["Co", "1b", 0, 0, 0.5]], "relaxed_in": "r²SCAN", "starting_structure": "a calculated one from the Alexandria database"}, "ground_state": {"method": "r²SCAN", "program": "dft", "energy_above_hull_meV_per_atom": 85}, "notes_on_the_results": {"notes": ["By their coarse meshes of k-points, the list's energies can be several meV off.", "The magnetic order is undecided, since a rougher run with opposed spins, which are slight within the atomic spheres, ended near or below parallel spins and wasn't followed up. The values are for the lowest of the other states. DFT often gives a metal weak moments that the real one lacks, so this one's may not be real.", "No state is clearly lower than this one, of those found from five collinear starts. The list's distances and energies, per Co, are from rougher runs with fewer k-points, on the structure relaxed from parallel spins. With the two compared states relaxed and with the full k-points, the best other state lies 15.3 meV per Co higher. Most of the moment lies outside the spheres of the atoms that count as magnetic, so these energies aren't couplings between those atoms' spins. One rougher run, whose opposed spins are slight within the atomic spheres, ended 0.4 meV per Co below parallel spins, and isn't counted among the other states. So parallel spins may lead by less or not at all."]}}